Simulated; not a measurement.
{"formula": "NaCl3", "space_group": "Pnma", "property": "spin–orbit splittings at the band edges", "method": {"name": "r²SCAN with spin–orbit coupling", "program": "dft", "known_error": "In our tests on 11 semiconductors with no atom heavier than tellurium, r²SCAN's split-off energies were typically 5% under the measured ones (in Carrier and Wei, arXiv:cond-mat/0403409), while its gaps are usually too narrow, and its spin splittings have had only one test against measurement (Sakano et al., arXiv:1205.3005)."}, "notes": ["The bands, and so the gap, were made self-consistent with spin–orbit coupling, with no atom moved.", "The crystal has an inversion, which with time reversal keeps every level twofold, so no band's spins are split.", "Coordinates of k are in the reciprocal axes of the conventional cell.", "The remaining notes are on the crystal's structure and ground state.", "DFT overbinds the Cl₃⁻ ion. In our test of the free ion, Cl⁻ and Cl₂ bind by 1.07 eV in CCSD(T), but by 1.50 in r²SCAN and 1.29 in HSE06. So a crystal that holds it can seem more stable than it is, by about that difference for each ion. In our tests on three salts of Br₃⁻ and I₃⁻, which are measured from the solid halogens, r²SCAN and HSE06 differed by under 0.1 eV, against 0.6 to 0.7 for those of F₃⁻.", "The gap of a halide in r²SCAN is typically 25 to 35% too narrow, by our tests."], "caution": "The crystal's structure or ground state is in some doubt; see the notes after the results.", "structure": {"cell": {"a": 8.424, "b": 5.596, "c": 8.096}, "sites": [["Na", "4c", 0.1832, 0.25, 0.0594], ["Cl", "4c", 0.1219, 0.25, 0.552], ["Cl", "4c", 0.3592, 0.25, 0.363], ["Cl", "4c", 0.417, 0.25, 0.7919]], "relaxed_in": "r²SCAN", "starting_structure": "a calculated one from the Open Quantum Materials Database"}, "values": {"r²SCAN_gap_without_the_coupling_eV": 2.93, "r²SCAN_gap_with_the_coupling_eV": 2.92, "valence_top_at": "near k = (0, 0, 0.48)", "conduction_bottom_at": "near k = (0, 0, 0.48)", "valence_spin_splitting_meV": 0, "valence_spin_splitting_coefficient_α_eV_Å": 0, "conduction_spin_splitting_meV": 0, "conduction_spin_splitting_coefficient_α_eV_Å": 0}, "ground_state": {"method": "r²SCAN", "program": "dft", "energy_above_hull_meV_per_atom": 72, "magnetic_order": "none"}, "notes_on_the_results": {"notes": ["Without the coupling, neither edge is a threefold level that lies clear of the other bands, so no split-off energy is given.", "The remaining notes are on the crystal's structure and ground state.", "Another structure of this formula, one from OQMD in space group R-3m, lies 13 meV per atom below the crystal."]}, "run_times": {"this_property": ["r²SCAN+SOC single point with band energies (16 atoms, 24 k-points, with a search for the band edges over many further k-points): 12 s on 16 vCPUs (AMD EPYC)."]}}